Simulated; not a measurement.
{"formula": "Rh3Te8", "space_group": "R-3", "property": "optical response and colour of a metal", "method": {"name": "r²SCAN+rVV10", "program": "dft", "known_error": "In our tests on 21 metals, its reflectance near 633 nm missed the measured one by 4 percentage points in the median, but by 19 to 28 in copper, TiN and AuAl₂, and in an earlier test by 38 in VN."}, "notes": ["The spectrum is that of independent particles, without local fields or spin–orbit coupling. The free electrons' damping isn't calculated, but taken as 0.1 eV. The transitions between bands are smeared by 0.1 eV, and their lifetimes, which would smooth peaks and dips, are left out.", "A reflectance is a flat surface's at normal incidence, and the colour is that of its mirror reflection in daylight. They and ε are means over polarisations. The film is free-standing and has that mean ε, and the sunlight is AM1.5G. The sphere is far smaller than the wavelength, and a value for a range is a mean over photon energy.", "The lowest plasmon is taken as the first energy at which ε₁ rises through zero with an ε₂ under 2, or under 5 if that zero is sharp. The strongest peak of energy loss can lie far higher. Over 8 eV ε₁ often grazes zero, so the plasmon can be many eV wide, and another zero could have counted. Its energy hasn't been tested against measurement."], "structure": {"cell": {"a": 9.197, "c": 11.039}, "sites": [["Rh", "9d", 0.5, 0, 0.5], ["Te", "6c", 0, 0, 0.131], ["Te", "18f", -0.0009, 0.2509, 0.3773]], "relaxed_in": "r²SCAN+rVV10", "starting_structure": "a calculated one from the Materials Project"}, "values": {"unscreened_plasma_energy_of_free_electrons_eV": 2.42, "least_unscreened_plasma_energy_over_polarisations_eV": 1.58, "polarisation_of_plasmon_and_onset": "across c", "lowest_plasmon_eV": 19.14, "interband_onset_eV": null, "reflectance_percent": {"450 nm": 53, "550 nm": 50, "633 nm": 50, "650 nm": 50}, "permittivity_at_633_nm": {"ε1": 11, "ε2": 22}, "interband_ε2": {"0.5 eV": 5.2, "0.75 eV": 5.5, "1 eV": 14, "1.25 eV": 20, "1.5 eV": 22, "2 eV": 22, "3 eV": 22, "5 eV": 5.3}, "colour_CIELAB": {"L*": 76, "a*": 1, "b*": -3, "C*": 3}, "sunlight_absorbed_by_an_opaque_piece_percent": 50, "daylight_through_a_10_nm_film_percent": 20, "width_of_hyperbolic_range_eV": 0.07, "absorption_of_a_small_sphere_in_water_um2_per_um3": {"400 to 700 nm": 9.0, "700 to 1350 nm": 3.0}, "mean_interband_ε2_from_800_to_2500_nm": 14}, "ground_state": {"method": "r²SCAN+rVV10", "program": "dft", "energy_above_hull_meV_per_atom": 0, "magnetic_order": "none"}, "notes_on_the_results": {"notes": ["The free electrons' plasma energy is 2.42 eV (2.8 across c and 1.6 along c). The plasmon is given for light polarised across c, where the crystal conducts best. That polarisation's ε₁ first rises through zero at 0.55 eV, but with an ε₂ of 8.2 that is too damped to count as a plasmon. The lowest zero that is sharp, or has little loss, is the plasmon at 19.14 eV.", "Up to 8 eV, the mean ε₂ of the transitions between bands has local peaks of 25 at 1.7 eV and 24 at 2.8 eV. For light polarised across c, the ε₂ of the transitions between bands is already over 1 at 0.3 eV, the lowest energy that is looked at, so no onset is given. A clear window, in which it stays under 1 just above the plasmon, is looked for only where the plasmon lies under 5 eV.", "At 633 nm, by axis, ε is 13 + 17i across c and 6.3 + 32i along c. Depending on the polarisation, it reflects 46% across c and 58% along c, a contrast of 12 points.", "The absorption of a small sphere of it in water has no strong, clear peak between 0.5 and 5 eV, but rises to 101 μm² per μm³ by 5 eV. The sphere's plasmon needs ε₁ near −3.5 and a small ε₂.", "From 0.35 eV to 0.42 eV the crystal is hyperbolic: ε₁ is negative for one polarisation and positive for another, and in both larger in size than ε₂. The loss matters least at 0.37 eV, where ε is −27 + 21i across c and 15 + 12i along c. Its lower end is set by the positive ε₁, and just beyond it ε is 13 + 13i along c. Its upper end is set by the negative ε₁, and just beyond it ε is −15 + 15i across c."]}, "run_times": {"this_property": ["r²SCAN+rVV10 single point with independent-particle optics (11 atoms, 250 k-points, 90 empty bands): 59 min on 16 vCPUs (AMD EPYC)."]}}